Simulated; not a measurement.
{"formula": "Ni2B", "space_group": "P-1", "property": "optical response and colour of a metal", "method": {"name": "r²SCAN", "program": "dft", "known_error": "In our tests on 21 metals, its reflectance near 633 nm missed the measured one by 4 percentage points in the median, but by 19 to 28 in copper, TiN and AuAl₂, and in an earlier test by 38 in VN."}, "notes": ["The spectrum is that of independent particles, without local fields or spin–orbit coupling. The free electrons' damping isn't calculated, but taken as 0.1 eV. The transitions between bands are smeared by 0.1 eV, and their lifetimes, which would smooth peaks and dips, are left out.", "A reflectance is a flat surface's at normal incidence, and the colour is that of its mirror reflection in daylight. They and ε are means over polarisations. The film is free-standing and has that mean ε, and the sunlight is AM1.5G. The sphere is far smaller than the wavelength, and a value for a range is a mean over photon energy.", "The lowest plasmon is taken as the first energy at which ε₁ rises through zero with an ε₂ under 2, or under 5 if that zero is sharp. The strongest peak of energy loss can lie far higher. Over 8 eV ε₁ often grazes zero, so the plasmon can be many eV wide, and another zero could have counted. Its energy hasn't been tested against measurement."], "values": {"unscreened_plasma_energy_of_free_electrons_eV": 4.52, "least_unscreened_plasma_energy_over_polarisations_eV": 3.61, "polarisation_of_plasmon_and_onset": "in the direction in which the crystal conducts best", "lowest_plasmon_eV": 21.6, "interband_onset_eV": null, "reflectance_percent": {"450 nm": 49, "550 nm": 53, "633 nm": 56, "650 nm": 56}, "permittivity_at_633_nm": {"ε1": -2.5, "ε2": 19}, "interband_ε2": {"0.5 eV": 50, "0.75 eV": 43, "1 eV": 34, "1.25 eV": 28, "1.5 eV": 23, "2 eV": 18, "3 eV": 13, "5 eV": 7.0}, "plasmonic_quality_−ε1/ε2_at_633_nm": 0.13, "colour_CIELAB": {"L*": 78, "a*": 2, "b*": 4, "C*": 4}, "sunlight_absorbed_by_an_opaque_piece_percent": 41, "daylight_through_a_10_nm_film_percent": 27, "width_of_hyperbolic_range_eV": 0.0, "absorption_of_a_small_sphere_in_water_um2_per_um3": {"400 to 700 nm": 17, "700 to 1350 nm": 5.3}, "mean_interband_ε2_from_800_to_2500_nm": 35}, "structure": {"cell": {"a": 3.892, "b": 3.91, "c": 3.918, "alpha": 103.25, "beta": 102.05, "gamma": 97.4}, "sites": [["Ni", "2i", 0.0539, 0.3051, 0.2222], ["Ni", "2i", 0.4485, 0.189, 0.7872], ["B", "2i", 0.408, 0.6603, 0.6448]], "relaxed_in": "r²SCAN", "starting_structure": "a calculated one from the Alexandria database"}, "ground_state": {"method": "r²SCAN", "program": "dft", "energy_above_hull_meV_per_atom": 93, "magnetic_order": "none"}, "notes_on_the_results": {"notes": ["The free electrons' plasma energy is 4.52 eV (5.1 at 32° from a, 4.7 at 38° from c and 3.6 at 58° from a). The plasmon is given for light polarised in the direction in which the crystal conducts best. That polarisation's ε₁ first rises through zero at 4.95 eV, but with an ε₂ of 6.3 that is too damped to count as a plasmon. The lowest zero that is sharp, or has little loss, is the plasmon at 21.60 eV.", "For light polarised in the direction in which the crystal conducts best, the ε₂ of the transitions between bands is already over 1 at 0.3 eV, the lowest energy that is looked at, so no onset is given. A clear window, in which it stays under 1 just above the plasmon, is looked for only where the plasmon lies under 5 eV.", "At 633 nm, by axis, ε is −5.3 + 17i at 51° from b, −4.0 + 18i at 47° from c and 1.8 + 21i at 47° from a. Depending on the polarisation, the reflectance runs from 54 to 57%, a contrast of 3 points.", "The absorption of a small sphere of it in water has no strong, clear peak between 0.5 and 5 eV, but rises to 65 μm² per μm³ by 5 eV. The sphere's plasmon needs ε₁ near −3.5 and a small ε₂.", "From 2.38 eV to 5.26 eV, ε₁ is negative for one polarisation and positive for another, and that is the widest of several such stretches. But to count as hyperbolic it has to be larger in size than ε₂ in both, and no such range is 0.05 eV wide. Within that stretch it comes nearest at 4.00 eV, where ε is −4.6 + 8.7i at 23° from a and 1.3 + 9.0i at 30° from c.", "The remaining notes are on the crystal's structure and ground state.", "The crystal lies 93 meV per atom above another structure of this formula, a measured one (COD 1511265) in space group I4/mcm."]}, "run_times": {"this_property": ["r²SCAN single point with independent-particle optics (6 atoms, 1,144 k-points, 81 bands, k·p interpolation between the k-points): 55 s on 16 vCPUs (Intel Xeon)."]}}